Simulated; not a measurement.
{"material": "amorphous Ca₀.₇Si₀.₃O₁.₃ on 4H-SiC", "family": "amorphous insulators on GaN and silicon carbide", "design": {"channel": "4H-SiC", "host": "Ca", "guest": "Si", "share": 0.3, "nitrogen": 0}, "what": "one periodic stack of amorphous Ca₀.₇Si₀.₃O₁.₃ and 4H-SiC(0001), with two interfaces", "formula": "Ca32C120H24O72Si134", "method": "Quenched from the melt with the learned potential PET-MAD, and partly relaxed in r²SCAN with the channel's inner planes held. The barriers use this stack's line-up, HSE06 edges for the channel, and dielectric-dependent PBE0 edges for the vibrating glass. The channel is two mirrored halves, whose backs are capped with hydrogen and face each other across a gap.", "check_against_measurements": {"summary": "Barriers for holes were compared with 18 photoemission values from three groups, mostly of simple oxides on GaN. A change of insulator within one group's values was 0.63 eV off, against 1.03 eV for predicting no change, but among the metal oxides alone it was hardly better than predicting no change. Barriers for electrons failed the same check (1.6 eV off, no better than no change), and oxynitrides, the interface's own dipole and the other properties are unchecked.", "properties": {"barrier for holes": {"bar": "missed, with an error in a change of 0.63 eV, where 0.5 was allowed and predicting no change gives 1.03", "least_change_taken_as_resolved": "0.65 eV"}}, "failed": {"barrier for electrons": "an error in a change of 1.63 eV, against a bar of 0.50 and 1.60 for predicting no change"}}, "known_limit": "Against 12 measured cases on GaN and SiC, ten of this method's conduction edges were within about 0.8 eV, as often high as low. MgO's was about 3 eV too low, and that of an oxide of Al and Ti 1.5 eV too high. So a change in the barrier for electrons between insulators was no better than predicting none.", "caveats": ["By our own rule, a cell is partly crystallised if its cations' strongest Bragg peak is over half a perfect crystal's. Glassy ones have 0.15 to 0.4 of it, and some lie between.", "The hybrid's gaps of these glasses can miss those of real films by about 2 eV either way. Silica's is 9.9 eV against a measured 8.9 (Afanas'ev and Stesmans, 2000), and MgO's barriers on GaN are 2.3 eV for holes and 0.1 for electrons, against a measured 1.2 and 2.8 (Supardan and colleagues, 2019)."], "quench_ps": 13.8, "partly_crystallised": false, "strongest_bragg_peak_of_the_cations": 0.196, "barriers_ev": {"electrons": 2.47, "holes": 0.733}, "r2scan_gap_at_one_k_point_ev": 1.16, "largest_force_left_ev_angstrom": 0.058, "structure_from_learned_potential": {"lattice_angstrom": [[9.228, 5.328, 0.0], [-9.228, 5.328, 0.0], [0.0, 0.0, 47.466]], "sites_fractional": [["Si", 0.9947, 0.497, 0.5769], ["Si", 0.1625, 0.8358, 0.5773], ["Si", 0.0059, 0.0024, 0.5755], ["Si", 0.1641, 0.3367, 0.5797], ["Si", 0.334, 0.6667, 0.5754], ["Si", 0.3269, 0.1638, 0.5781], ["Si", 0.4982, 0.5027, 0.5788], ["Si", 0.6661, 0.8314, 0.5794], ["Si", 0.4973, 0.9994, 0.5785], ["Si", 0.6661, 0.3313, 0.5766], ["Si", 0.8284, 0.6661, 0.5789], ["Si", 0.832, 0.1661, 0.5755], ["C", 0.1631, 0.6667, 0.5656], ["C", 0.3304, 0.9996, 0.5642], ["C", 0.1684, 0.1729, 0.5636], ["C", 0.3306, 0.4993, 0.5641], ["C", 0.5005, 0.8346, 0.5644], ["C", 0.4976, 0.3315, 0.5659], ["C", 0.6643, 0.6662, 0.5642], ["C", 0.8342, 0.9998, 0.5646], ["C", 0.664, 0.1644, 0.5634], ["C", 0.8309, 0.5, 0.564], ["C", 0.9968, 0.8308, 0.5634], ["C", 0.999, 0.3342, 0.5637], ["Si", 0.166, 0.6667, 0.5245], ["Si", 0.3327, 0.0002, 0.5245], ["Si", 0.1675, 0.1685, 0.5243], ["Si", 0.333, 0.4998, 0.5245], ["Si", 0.5003, 0.8333, 0.5246], ["Si", 0.4994, 0.3329, 0.525], ["Si", 0.6663, 0.6667, 0.5248], ["Si", 0.8332, 0.9995, 0.5245], ["Si", 0.6659, 0.1661, 0.524], ["Si", 0.8327, 0.5, 0.5243], ["Si", 0.9992, 0.8325, 0.5242], ["Si", 0.0002, 0.3334, 0.5242], ["C", 0.1667, 0.5, 0.5111], ["C", 0.3333, 0.8333, 0.5111], ["C", 0.1667, 1.0, 0.5111], ["C", 0.3333, 0.3333, 0.5111], ["C", 0.5, 0.6667, 0.5111], ["C", 0.5, 0.1667, 0.5111], ["C", 0.6667, 0.5, 0.5111], ["C", 0.8333, 0.8333, 0.5111], ["C", 0.6667, 1.0, 0.5111], ["C", 0.8333, 0.3333, 0.5111], ["C", 0.0, 0.6667, 0.5111], ["C", 0.0, 0.1667, 0.5111], ["Si", 0.1667, 0.5, 0.4713], ["Si", 0.3333, 0.8333, 0.4713], ["Si", 0.1667, 1.0, 0.4713], ["Si", 0.3333, 0.3333, 0.4713], ["Si", 0.5, 0.6667, 0.4713], ["Si", 0.5, 0.1667, 0.4713], ["Si", 0.6667, 0.5, 0.4713], ["Si", 0.8333, 0.8333, 0.4713], ["Si", 0.6667, 1.0, 0.4713], ["Si", 0.8333, 0.3333, 0.4713], ["Si", 0.0, 0.6667, 0.4713], ["Si", 0.0, 0.1667, 0.4713], ["C", 0.1667, 0.6667, 0.458], ["C", 0.3333, 0.0, 0.458], ["C", 0.1667, 0.1667, 0.458], ["C", 0.3333, 0.5, 0.458], ["C", 0.5, 0.8333, 0.458], ["C", 0.5, 0.3333, 0.458], ["C", 0.6667, 0.6667, 0.458], ["C", 0.8333, 0.0, 0.458], ["C", 0.6667, 0.1667, 0.458], ["C", 0.8333, 0.5, 0.458], ["C", 0.0, 0.8333, 0.458], ["C", 0.0, 0.3333, 0.458], ["Si", 0.1667, 0.6667, 0.4182], ["Si", 0.3333, 0.0, 0.4182], ["Si", 0.1667, 0.1667, 0.4182], ["Si", 0.3333, 0.5, 0.4182], ["Si", 0.5, 0.8333, 0.4182], ["Si", 0.5, 0.3333, 0.4182], ["Si", 0.6667, 0.6667, 0.4182], ["Si", 0.8333, 0.0, 0.4182], ["Si", 0.6667, 0.1667, 0.4182], ["Si", 0.8333, 0.5, 0.4182], ["Si", 0.0, 0.8333, 0.4182], ["Si", 0.0, 0.3333, 0.4182], ["C", 1.0, 0.5, 0.4051], ["C", 0.1667, 0.8333, 0.4051], ["C", 0.0, 0.0, 0.4051], ["C", 0.1667, 0.3333, 0.4051], ["C", 0.3333, 0.6667, 0.4051], ["C", 0.3333, 0.1667, 0.4051], ["C", 0.5, 0.5, 0.4051], ["C", 0.6667, 0.8333, 0.4051], ["C", 0.5, 1.0, 0.4051], ["C", 0.6667, 0.3333, 0.4051], ["C", 0.8333, 0.6667, 0.4051], ["C", 0.8333, 0.1667, 0.4051], ["Si", 1.0, 0.5, 0.3652], ["Si", 0.1667, 0.8333, 0.3652], ["Si", 0.0, 0.0, 0.3652], ["Si", 0.1667, 0.3333, 0.3652], ["Si", 0.3333, 0.6667, 0.3652], ["Si", 0.3333, 0.1667, 0.3652], ["Si", 0.5, 0.5, 0.3652], ["Si", 0.6667, 0.8333, 0.3652], ["Si", 0.5, 1.0, 0.3652], ["Si", 0.6667, 0.3333, 0.3652], ["Si", 0.8333, 0.6667, 0.3652], ["Si", 0.8333, 0.1667, 0.3652], ["C", 0.1667, 0.6667, 0.3519], ["C", 0.3333, 0.0, 0.3519], ["C", 0.1667, 0.1667, 0.3519], ["C", 0.3333, 0.5, 0.3519], ["C", 0.5, 0.8333, 0.3519], ["C", 0.5, 0.3333, 0.3519], ["C", 0.6667, 0.6667, 0.3519], ["C", 0.8333, 0.0, 0.3519], ["C", 0.6667, 0.1667, 0.3519], ["C", 0.8333, 0.5, 0.3519], ["C", 0.0, 0.8333, 0.3519], ["C", 0.0, 0.3333, 0.3519], ["H", 0.1667, 0.6667, 0.3293], ["H", 0.3333, 0.0, 0.3293], ["H", 0.1667, 0.1667, 0.3293], ["H", 0.3333, 0.5, 0.3293], ["H", 0.5, 0.8333, 0.3293], ["H", 0.5, 0.3333, 0.3293], ["H", 0.6667, 0.6667, 0.3293], ["H", 0.8333, 0.0, 0.3293], ["H", 0.6667, 0.1667, 0.3293], ["H", 0.8333, 0.5, 0.3293], ["H", 0.0, 0.8333, 0.3293], ["H", 0.0, 0.3333, 0.3293], ["Si", 0.9982, 0.4965, 0.0011], ["Si", 0.1702, 0.8364, 0.0069], ["Si", 0.0057, 0.0093, 0.9967], ["Si", 0.1703, 0.3388, 0.999], ["Si", 0.3394, 0.6713, 0.9997], ["Si", 0.3385, 0.1744, 0.0006], ["Si", 0.5078, 0.5062, 0.9985], ["Si", 0.6737, 0.8372, 0.9985], ["Si", 0.5062, 0.0063, 0.0007], ["Si", 0.6673, 0.3348, 0.0017], ["Si", 0.8418, 0.6679, 0.0003], ["Si", 0.8328, 0.1686, 0.9984], ["C", 0.1679, 0.6672, 0.0128], ["C", 0.337, 0.0038, 0.0133], ["C", 0.1703, 0.1704, 0.0122], ["C", 0.3386, 0.5049, 0.0126], ["C", 0.5053, 0.8382, 0.0125], ["C", 0.5025, 0.3379, 0.0141], ["C", 0.6754, 0.6712, 0.0124], ["C", 0.8388, 0.004, 0.012], ["C", 0.669, 0.1693, 0.0143], ["C", 0.8353, 0.5011, 0.0139], ["C", 0.0041, 0.8397, 0.0123], ["C", 0.0016, 0.3342, 0.0131], ["Si", 0.1669, 0.6659, 0.0537], ["Si", 0.3344, 0.0012, 0.0539], ["Si", 0.1667, 0.1676, 0.0525], ["Si", 0.3346, 0.5007, 0.0525], ["Si", 0.5018, 0.8343, 0.0527], ["Si", 0.5001, 0.3346, 0.0533], ["Si", 0.668, 0.6672, 0.0525], ["Si", 0.8347, 0.0011, 0.0521], ["Si", 0.6675, 0.1668, 0.0534], ["Si", 0.8328, 0.4996, 0.0535], ["Si", 0.9998, 0.835, 0.0534], ["Si", 0.9998, 0.3328, 0.0528], ["C", 0.1667, 0.5, 0.0662], ["C", 0.3333, 0.8333, 0.0662], ["C", 0.1667, 1.0, 0.0662], ["C", 0.3333, 0.3333, 0.0662], ["C", 0.5, 0.6667, 0.0662], ["C", 0.5, 0.1667, 0.0662], ["C", 0.6667, 0.5, 0.0662], ["C", 0.8333, 0.8333, 0.0662], ["C", 0.6667, 1.0, 0.0662], ["C", 0.8333, 0.3333, 0.0662], ["C", 0.0, 0.6667, 0.0662], ["C", 0.0, 0.1667, 0.0662], ["Si", 0.1667, 0.5, 0.1061], ["Si", 0.3333, 0.8333, 0.1061], ["Si", 0.1667, 1.0, 0.1061], ["Si", 0.3333, 0.3333, 0.1061], ["Si", 0.5, 0.6667, 0.1061], ["Si", 0.5, 0.1667, 0.1061], ["Si", 0.6667, 0.5, 0.1061], ["Si", 0.8333, 0.8333, 0.1061], ["Si", 0.6667, 1.0, 0.1061], ["Si", 0.8333, 0.3333, 0.1061], ["Si", 0.0, 0.6667, 0.1061], ["Si", 0.0, 0.1667, 0.1061], ["C", 0.1667, 0.6667, 0.1194], ["C", 0.3333, 0.0, 0.1194], ["C", 0.1667, 0.1667, 0.1194], ["C", 0.3333, 0.5, 0.1194], ["C", 0.5, 0.8333, 0.1194], ["C", 0.5, 0.3333, 0.1194], ["C", 0.6667, 0.6667, 0.1194], ["C", 0.8333, 0.0, 0.1194], ["C", 0.6667, 0.1667, 0.1194], ["C", 0.8333, 0.5, 0.1194], ["C", 0.0, 0.8333, 0.1194], ["C", 0.0, 0.3333, 0.1194], ["Si", 0.1667, 0.6667, 0.1591], ["Si", 0.3333, 0.0, 0.1591], ["Si", 0.1667, 0.1667, 0.1591], ["Si", 0.3333, 0.5, 0.1591], ["Si", 0.5, 0.8333, 0.1591], ["Si", 0.5, 0.3333, 0.1591], ["Si", 0.6667, 0.6667, 0.1591], ["Si", 0.8333, 0.0, 0.1591], ["Si", 0.6667, 0.1667, 0.1591], ["Si", 0.8333, 0.5, 0.1591], ["Si", 0.0, 0.8333, 0.1591], ["Si", 0.0, 0.3333, 0.1591], ["C", 1.0, 0.5, 0.1723], ["C", 0.1667, 0.8333, 0.1723], ["C", 0.0, 0.0, 0.1723], ["C", 0.1667, 0.3333, 0.1723], ["C", 0.3333, 0.6667, 0.1723], ["C", 0.3333, 0.1667, 0.1723], ["C", 0.5, 0.5, 0.1723], ["C", 0.6667, 0.8333, 0.1723], ["C", 0.5, 1.0, 0.1723], ["C", 0.6667, 0.3333, 0.1723], ["C", 0.8333, 0.6667, 0.1723], ["C", 0.8333, 0.1667, 0.1723], ["Si", 1.0, 0.5, 0.2122], ["Si", 0.1667, 0.8333, 0.2122], ["Si", 0.0, 0.0, 0.2122], ["Si", 0.1667, 0.3333, 0.2122], ["Si", 0.3333, 0.6667, 0.2122], ["Si", 0.3333, 0.1667, 0.2122], ["Si", 0.5, 0.5, 0.2122], ["Si", 0.6667, 0.8333, 0.2122], ["Si", 0.5, 1.0, 0.2122], ["Si", 0.6667, 0.3333, 0.2122], ["Si", 0.8333, 0.6667, 0.2122], ["Si", 0.8333, 0.1667, 0.2122], ["C", 0.1667, 0.6667, 0.2255], ["C", 0.3333, 0.0, 0.2255], ["C", 0.1667, 0.1667, 0.2255], ["C", 0.3333, 0.5, 0.2255], ["C", 0.5, 0.8333, 0.2255], ["C", 0.5, 0.3333, 0.2255], ["C", 0.6667, 0.6667, 0.2255], ["C", 0.8333, 0.0, 0.2255], ["C", 0.6667, 0.1667, 0.2255], ["C", 0.8333, 0.5, 0.2255], ["C", 0.0, 0.8333, 0.2255], ["C", 0.0, 0.3333, 0.2255], ["H", 0.1667, 0.6667, 0.248], ["H", 0.3333, 0.0, 0.248], ["H", 0.1667, 0.1667, 0.248], ["H", 0.3333, 0.5, 0.248], ["H", 0.5, 0.8333, 0.248], ["H", 0.5, 0.3333, 0.248], ["H", 0.6667, 0.6667, 0.248], ["H", 0.8333, 0.0, 0.248], ["H", 0.6667, 0.1667, 0.248], ["H", 0.8333, 0.5, 0.248], ["H", 0.0, 0.8333, 0.248], ["H", 0.0, 0.3333, 0.248], ["O", 0.1581, 0.8458, 0.6124], ["Ca", 0.0938, 0.443, 0.6618], ["O", 0.5911, 0.1284, 0.8136], ["O", 0.9697, 0.8781, 0.9127], ["O", 0.1483, 0.0613, 0.799], ["O", 0.765, 0.789, 0.7632], ["O", 0.9686, 0.803, 0.8214], ["O", 0.6865, 0.3222, 0.6114], ["O", 0.3752, 0.1168, 0.7148], ["O", 0.1905, 0.1581, 0.9164], ["O", 0.5208, 0.9531, 0.6742], ["O", 0.5053, 0.0335, 0.966], ["O", 0.7865, 0.3918, 0.7321], ["Ca", 0.3538, 0.0314, 0.8089], ["Si", 0.4109, 0.0959, 0.7468], ["Ca", 0.6859, 0.3092, 0.7767], ["O", 0.96, 0.0426, 0.838], ["O", 0.6724, 0.8352, 0.6129], ["Ca", 0.1347, 0.6108, 0.8177], ["O", 0.9738, 0.4765, 0.6121], ["O", 0.1661, 0.339, 0.9654], ["Si", 0.2775, 0.6985, 0.935], ["O", 0.1359, 0.4114, 0.801], ["O", 0.4932, 0.0008, 0.6121], ["Ca", 0.3587, 0.8034, 0.6403], ["Ca", 0.7475, 0.5978, 0.8236], ["Ca", 0.5714, 0.8767, 0.7668], ["Si", 0.627, 0.6219, 0.7615], ["Si", 0.1037, 0.2857, 0.7118], ["O", 0.7837, 0.3986, 0.8269], ["O", 0.3396, 0.8011, 0.7919], ["Ca", 0.0173, 0.7579, 0.8759], ["Ca", 0.337, 0.1105, 0.8866], ["O", 0.7728, 0.1797, 0.8568], ["Ca", 0.9272, 0.2136, 0.8135], ["O", 0.5907, 0.8444, 0.7189], ["O", 0.6056, 0.5759, 0.7281], ["Si", 0.2399, 0.7727, 0.7642], ["O", 0.1521, 0.6706, 0.6698], ["Ca", 0.3313, 0.3395, 0.6428], ["O", 0.8249, 0.6604, 0.6125], ["Ca", 0.9991, 0.3251, 0.9354], ["O", 0.8188, 0.1695, 0.9649], ["Ca", 0.969, 0.5912, 0.7118], ["O", 0.0159, 0.0103, 0.9624], ["O", 0.9148, 0.0948, 0.9175], ["Si", 0.6153, 0.6471, 0.8791], ["Ca", 0.3955, 0.589, 0.7215], ["O", 0.1435, 0.736, 0.9418], ["Ca", 0.8614, 0.0016, 0.6384], ["O", 0.8512, 0.2174, 0.7705], ["Ca", 0.6462, 0.9732, 0.9337], ["Si", 0.1674, 0.9894, 0.6312], ["O", 0.9858, 0.4955, 0.9663], ["Ca", 0.7812, 0.1783, 0.7254], ["O", 0.8389, 0.3172, 0.657], ["O", 0.9866, 0.1148, 0.715], ["O", 0.4028, 0.8287, 0.9172], ["O", 0.0355, 0.0088, 0.6089], ["Ca", 0.6785, 0.4063, 0.8939], ["Si", 0.8315, 0.325, 0.6242], ["O", 0.5161, 0.6309, 0.8527], ["O", 0.0255, 0.3843, 0.709], ["Ca", 0.2925, 0.8702, 0.6996], ["Ca", 0.0442, 0.4273, 0.7592], ["O", 0.6567, 0.7988, 0.8964], ["Ca", 0.6224, 0.4071, 0.7044], ["O", 0.8771, 0.6688, 0.9657], ["O", 0.6526, 0.3219, 0.9672], ["O", 0.1596, 0.3456, 0.6135], ["O", 0.3368, 0.6839, 0.966], ["Ca", 0.3088, 0.359, 0.7818], ["O", 0.0354, 0.9422, 0.6549], ["O", 0.185, 0.9974, 0.8513], ["Si", 0.673, 0.2345, 0.8401], ["O", 0.726, 0.8629, 0.6723], ["Ca", 0.722, 0.7, 0.935], ["O", 0.1766, 0.6967, 0.8599], ["O", 0.2844, 0.9987, 0.6562], ["O", 0.266, 0.9391, 0.7585], ["O", 0.306, 0.144, 0.6133], ["Si", 0.5736, 0.8398, 0.6847], ["Ca", 0.5197, 0.1609, 0.6491], ["Si", 0.9724, 0.6153, 0.946], ["O", 0.0414, 0.8364, 0.7194], ["O", 0.5214, 0.5126, 0.9649], ["Ca", 0.0102, 0.8605, 0.7681], ["O", 0.6471, 0.5132, 0.7823], ["Ca", 0.8094, 0.7967, 0.7109], ["O", 0.4476, 0.6777, 0.6737], ["Si", 0.5101, 0.1827, 0.9532], ["O", 0.8893, 0.5459, 0.9176], ["O", 0.3637, 0.1772, 0.9662], ["Si", 0.0277, 0.0364, 0.9266], ["Ca", 0.1497, 0.0513, 0.696], ["O", 0.2146, 0.3587, 0.7386], ["O", 0.5416, 0.5174, 0.9035], ["O", 0.8347, 0.1831, 0.6105], ["Ca", 0.3544, 0.6832, 0.8773], ["O", 0.4274, 0.2141, 0.77], ["O", 0.5222, 0.3629, 0.6625], ["Ca", 0.3425, 0.3966, 0.9332], ["O", 0.8084, 0.6152, 0.6821], ["O", 0.4755, 0.6194, 0.7692], ["Ca", 0.8235, 0.0103, 0.8739], ["O", 0.2223, 0.5443, 0.9188], ["Si", 0.0627, 0.9793, 0.8278], ["Ca", 0.6456, 0.6209, 0.6478], ["O", 0.2752, 0.7125, 0.7359], ["O", 0.5487, 0.0704, 0.7484], ["O", 0.7604, 0.6368, 0.8709], ["O", 0.5203, 0.1931, 0.9201], ["O", 0.6745, 0.8356, 0.9646], ["O", 0.1918, 0.3073, 0.682], ["Ca", 0.9731, 0.692, 0.649], ["O", 0.07, 0.6646, 0.7721], ["O", 0.4882, 0.5028, 0.6121], ["O", 0.5505, 0.2403, 0.8607]]}, "structure_after_r2scan": {"lattice_angstrom": [[9.228, 5.328, 0.0], [-9.228, 5.328, 0.0], [0.0, 0.0, 47.466]], "sites_fractional": [["Si", 0.993, 0.4939, 0.5772], ["Si", 0.1619, 0.8363, 0.5776], ["Si", 0.0049, 0.0012, 0.5758], ["Si", 0.1618, 0.3341, 0.5795], ["Si", 0.334, 0.665, 0.5701], ["Si", 0.3263, 0.1631, 0.5783], ["Si", 0.4987, 0.5019, 0.5789], ["Si", 0.6679, 0.8303, 0.5794], ["Si", 0.4961, 0.9993, 0.5788], ["Si", 0.666, 0.3303, 0.577], ["Si", 0.8282, 0.6646, 0.5792], ["Si", 0.831, 0.1649, 0.5757], ["C", 0.1636, 0.6657, 0.5665], ["C", 0.3299, 0.9989, 0.5643], ["C", 0.1676, 0.1714, 0.5637], ["C", 0.3302, 0.4972, 0.5639], ["C", 0.5004, 0.8338, 0.5647], ["C", 0.4975, 0.3311, 0.5662], ["C", 0.6642, 0.665, 0.5643], ["C", 0.8338, 0.9991, 0.5647], ["C", 0.663, 0.163, 0.5636], ["C", 0.831, 0.4992, 0.5642], ["C", 0.9962, 0.8297, 0.5636], ["C", 0.9979, 0.3328, 0.5636], ["Si", 0.1654, 0.6665, 0.5239], ["Si", 0.3326, 0.0006, 0.5247], ["Si", 0.167, 0.168, 0.5245], ["Si", 0.3331, 0.4988, 0.5239], ["Si", 0.501, 0.8337, 0.5241], ["Si", 0.4997, 0.3328, 0.5253], ["Si", 0.6667, 0.6664, 0.525], ["Si", 0.8336, 0.9995, 0.5247], ["Si", 0.6655, 0.166, 0.5243], ["Si", 0.8323, 0.4995, 0.5246], ["Si", 0.999, 0.8327, 0.5244], ["Si", 0.9995, 0.3327, 0.5243], ["C", 0.1667, 0.5, 0.5111], ["C", 0.3333, 0.8333, 0.5111], ["C", 0.1667, 1.0, 0.5111], ["C", 0.3333, 0.3333, 0.5111], ["C", 0.5, 0.6667, 0.5111], ["C", 0.5, 0.1667, 0.5111], ["C", 0.6667, 0.5, 0.5111], ["C", 0.8333, 0.8333, 0.5111], ["C", 0.6667, 1.0, 0.5111], ["C", 0.8333, 0.3333, 0.5111], ["C", 0.0, 0.6667, 0.5111], ["C", 0.0, 0.1667, 0.5111], ["Si", 0.1667, 0.5, 0.4713], ["Si", 0.3333, 0.8333, 0.4713], ["Si", 0.1667, 1.0, 0.4713], ["Si", 0.3333, 0.3333, 0.4713], ["Si", 0.5, 0.6667, 0.4713], ["Si", 0.5, 0.1667, 0.4713], ["Si", 0.6667, 0.5, 0.4713], ["Si", 0.8333, 0.8333, 0.4713], ["Si", 0.6667, 1.0, 0.4713], ["Si", 0.8333, 0.3333, 0.4713], ["Si", 0.0, 0.6667, 0.4713], ["Si", 0.0, 0.1667, 0.4713], ["C", 0.1667, 0.6667, 0.458], ["C", 0.3333, 0.0, 0.458], ["C", 0.1667, 0.1667, 0.458], ["C", 0.3333, 0.5, 0.458], ["C", 0.5, 0.8333, 0.458], ["C", 0.5, 0.3333, 0.458], ["C", 0.6667, 0.6667, 0.458], ["C", 0.8333, 0.0, 0.458], ["C", 0.6667, 0.1667, 0.458], ["C", 0.8333, 0.5, 0.458], ["C", 0.0, 0.8333, 0.458], ["C", 0.0, 0.3333, 0.458], ["Si", 0.1667, 0.6667, 0.4182], ["Si", 0.3333, 0.0, 0.4182], ["Si", 0.1667, 0.1667, 0.4182], ["Si", 0.3333, 0.5, 0.4182], ["Si", 0.5, 0.8333, 0.4182], ["Si", 0.5, 0.3333, 0.4182], ["Si", 0.6667, 0.6667, 0.4182], ["Si", 0.8333, 0.0, 0.4182], ["Si", 0.6667, 0.1667, 0.4182], ["Si", 0.8333, 0.5, 0.4182], ["Si", 0.0, 0.8333, 0.4182], ["Si", 0.0, 0.3333, 0.4182], ["C", 1.0, 0.5, 0.4051], ["C", 0.1667, 0.8333, 0.4051], ["C", 0.0, 0.0, 0.4051], ["C", 0.1667, 0.3333, 0.4051], ["C", 0.3333, 0.6667, 0.4051], ["C", 0.3333, 0.1667, 0.4051], ["C", 0.5, 0.5, 0.4051], ["C", 0.6667, 0.8333, 0.4051], ["C", 0.5, 1.0, 0.4051], ["C", 0.6667, 0.3333, 0.4051], ["C", 0.8333, 0.6667, 0.4051], ["C", 0.8333, 0.1667, 0.4051], ["Si", 1.0, 0.5, 0.3652], ["Si", 0.1667, 0.8333, 0.3652], ["Si", 0.0, 0.0, 0.3652], ["Si", 0.1667, 0.3333, 0.3652], ["Si", 0.3333, 0.6667, 0.3652], ["Si", 0.3333, 0.1667, 0.3652], ["Si", 0.5, 0.5, 0.3652], ["Si", 0.6667, 0.8333, 0.3652], ["Si", 0.5, 1.0, 0.3652], ["Si", 0.6667, 0.3333, 0.3652], ["Si", 0.8333, 0.6667, 0.3652], ["Si", 0.8333, 0.1667, 0.3652], ["C", 0.1667, 0.6667, 0.3519], ["C", 0.3333, 0.0, 0.3519], ["C", 0.1667, 0.1667, 0.3519], ["C", 0.3333, 0.5, 0.3519], ["C", 0.5, 0.8333, 0.3519], ["C", 0.5, 0.3333, 0.3519], ["C", 0.6667, 0.6667, 0.3519], ["C", 0.8333, 0.0, 0.3519], ["C", 0.6667, 0.1667, 0.3519], ["C", 0.8333, 0.5, 0.3519], ["C", 0.0, 0.8333, 0.3519], ["C", 0.0, 0.3333, 0.3519], ["H", 0.1667, 0.6667, 0.3293], ["H", 0.3333, 0.0, 0.3293], ["H", 0.1667, 0.1667, 0.3293], ["H", 0.3333, 0.5, 0.3293], ["H", 0.5, 0.8333, 0.3293], ["H", 0.5, 0.3333, 0.3293], ["H", 0.6667, 0.6667, 0.3293], ["H", 0.8333, 0.0, 0.3293], ["H", 0.6667, 0.1667, 0.3293], ["H", 0.8333, 0.5, 0.3293], ["H", 0.0, 0.8333, 0.3293], ["H", 0.0, 0.3333, 0.3293], ["Si", 0.9958, 0.4936, 0.001], ["Si", 0.1679, 0.8338, 0.0066], ["Si", 0.003, 0.0047, 0.9971], ["Si", 0.1677, 0.3352, 0.9986], ["Si", 0.3367, 0.6695, 0.9993], ["Si", 0.3369, 0.1717, 0.0006], ["Si", 0.5039, 0.5023, 0.9984], ["Si", 0.6713, 0.8337, 0.9982], ["Si", 0.5044, 0.0034, 0.0009], ["Si", 0.6654, 0.3321, 0.0018], ["Si", 0.839, 0.6643, 0.0002], ["Si", 0.8305, 0.1653, 0.9983], ["C", 0.1657, 0.6649, 0.0129], ["C", 0.3349, 0.0012, 0.0133], ["C", 0.1685, 0.1676, 0.0122], ["C", 0.3357, 0.5029, 0.0123], ["C", 0.5031, 0.8353, 0.0124], ["C", 0.5008, 0.3356, 0.0142], ["C", 0.6726, 0.6678, 0.0123], ["C", 0.8365, 0.001, 0.012], ["C", 0.6675, 0.167, 0.0144], ["C", 0.8334, 0.4983, 0.014], ["C", 0.0017, 0.8362, 0.0125], ["C", 0.9998, 0.3315, 0.013], ["Si", 0.1664, 0.6655, 0.0536], ["Si", 0.3339, 0.0006, 0.0539], ["Si", 0.1666, 0.1672, 0.0523], ["Si", 0.3341, 0.5004, 0.0522], ["Si", 0.5016, 0.8338, 0.0525], ["Si", 0.4997, 0.3343, 0.0532], ["Si", 0.6676, 0.6666, 0.0523], ["Si", 0.8342, 0.0006, 0.052], ["Si", 0.6673, 0.1664, 0.0533], ["Si", 0.8323, 0.4989, 0.0534], ["Si", 0.9995, 0.8343, 0.0534], ["Si", 0.9994, 0.3322, 0.0526], ["C", 0.1667, 0.5, 0.0662], ["C", 0.3333, 0.8333, 0.0662], ["C", 0.1667, 1.0, 0.0662], ["C", 0.3333, 0.3333, 0.0662], ["C", 0.5, 0.6667, 0.0662], ["C", 0.5, 0.1667, 0.0662], ["C", 0.6667, 0.5, 0.0662], ["C", 0.8333, 0.8333, 0.0662], ["C", 0.6667, 1.0, 0.0662], ["C", 0.8333, 0.3333, 0.0662], ["C", 0.0, 0.6667, 0.0662], ["C", 0.0, 0.1667, 0.0662], ["Si", 0.1667, 0.5, 0.1061], ["Si", 0.3333, 0.8333, 0.1061], ["Si", 0.1667, 1.0, 0.1061], ["Si", 0.3333, 0.3333, 0.1061], ["Si", 0.5, 0.6667, 0.1061], ["Si", 0.5, 0.1667, 0.1061], ["Si", 0.6667, 0.5, 0.1061], ["Si", 0.8333, 0.8333, 0.1061], ["Si", 0.6667, 1.0, 0.1061], ["Si", 0.8333, 0.3333, 0.1061], ["Si", 0.0, 0.6667, 0.1061], ["Si", 0.0, 0.1667, 0.1061], ["C", 0.1667, 0.6667, 0.1194], ["C", 0.3333, 0.0, 0.1194], ["C", 0.1667, 0.1667, 0.1194], ["C", 0.3333, 0.5, 0.1194], ["C", 0.5, 0.8333, 0.1194], ["C", 0.5, 0.3333, 0.1194], ["C", 0.6667, 0.6667, 0.1194], ["C", 0.8333, 0.0, 0.1194], ["C", 0.6667, 0.1667, 0.1194], ["C", 0.8333, 0.5, 0.1194], ["C", 0.0, 0.8333, 0.1194], ["C", 0.0, 0.3333, 0.1194], ["Si", 0.1667, 0.6667, 0.1591], ["Si", 0.3333, 0.0, 0.1591], ["Si", 0.1667, 0.1667, 0.1591], ["Si", 0.3333, 0.5, 0.1591], ["Si", 0.5, 0.8333, 0.1591], ["Si", 0.5, 0.3333, 0.1591], ["Si", 0.6667, 0.6667, 0.1591], ["Si", 0.8333, 0.0, 0.1591], ["Si", 0.6667, 0.1667, 0.1591], ["Si", 0.8333, 0.5, 0.1591], ["Si", 0.0, 0.8333, 0.1591], ["Si", 0.0, 0.3333, 0.1591], ["C", 1.0, 0.5, 0.1723], ["C", 0.1667, 0.8333, 0.1723], ["C", 0.0, 0.0, 0.1723], ["C", 0.1667, 0.3333, 0.1723], ["C", 0.3333, 0.6667, 0.1723], ["C", 0.3333, 0.1667, 0.1723], ["C", 0.5, 0.5, 0.1723], ["C", 0.6667, 0.8333, 0.1723], ["C", 0.5, 1.0, 0.1723], ["C", 0.6667, 0.3333, 0.1723], ["C", 0.8333, 0.6667, 0.1723], ["C", 0.8333, 0.1667, 0.1723], ["Si", 1.0, 0.5, 0.2122], ["Si", 0.1667, 0.8333, 0.2122], ["Si", 0.0, 0.0, 0.2122], ["Si", 0.1667, 0.3333, 0.2122], ["Si", 0.3333, 0.6667, 0.2122], ["Si", 0.3333, 0.1667, 0.2122], ["Si", 0.5, 0.5, 0.2122], ["Si", 0.6667, 0.8333, 0.2122], ["Si", 0.5, 1.0, 0.2122], ["Si", 0.6667, 0.3333, 0.2122], ["Si", 0.8333, 0.6667, 0.2122], ["Si", 0.8333, 0.1667, 0.2122], ["C", 0.1667, 0.6667, 0.2255], ["C", 0.3333, 0.0, 0.2255], ["C", 0.1667, 0.1667, 0.2255], ["C", 0.3333, 0.5, 0.2255], ["C", 0.5, 0.8333, 0.2255], ["C", 0.5, 0.3333, 0.2255], ["C", 0.6667, 0.6667, 0.2255], ["C", 0.8333, 0.0, 0.2255], ["C", 0.6667, 0.1667, 0.2255], ["C", 0.8333, 0.5, 0.2255], ["C", 0.0, 0.8333, 0.2255], ["C", 0.0, 0.3333, 0.2255], ["H", 0.1667, 0.6667, 0.248], ["H", 0.3333, 0.0, 0.248], ["H", 0.1667, 0.1667, 0.248], ["H", 0.3333, 0.5, 0.248], ["H", 0.5, 0.8333, 0.248], ["H", 0.5, 0.3333, 0.248], ["H", 0.6667, 0.6667, 0.248], ["H", 0.8333, 0.0, 0.248], ["H", 0.6667, 0.1667, 0.248], ["H", 0.8333, 0.5, 0.248], ["H", 0.0, 0.8333, 0.248], ["H", 0.0, 0.3333, 0.248], ["O", 0.1562, 0.844, 0.6127], ["Ca", 0.092, 0.4458, 0.6633], ["O", 0.589, 0.1056, 0.8121], ["O", 0.9497, 0.8559, 0.9141], ["O", 0.1335, 0.0266, 0.8009], ["O", 0.7601, 0.7753, 0.764], ["O", 0.9596, 0.7673, 0.8233], ["O", 0.6865, 0.3205, 0.6117], ["O", 0.3627, 0.1145, 0.7169], ["O", 0.1825, 0.1294, 0.9172], ["O", 0.5177, 0.9553, 0.676], ["O", 0.5027, 0.0288, 0.9662], ["O", 0.7705, 0.3777, 0.7322], ["Ca", 0.3483, 0.0234, 0.8118], ["Si", 0.3979, 0.0866, 0.7486], ["Ca", 0.6731, 0.293, 0.7769], ["O", 0.9353, 0.0011, 0.8375], ["O", 0.6726, 0.8346, 0.6128], ["Ca", 0.1189, 0.5989, 0.8189], ["O", 0.9734, 0.4742, 0.6124], ["O", 0.1623, 0.3318, 0.965], ["Si", 0.2684, 0.6925, 0.9345], ["O", 0.1233, 0.3968, 0.8022], ["O", 0.4891, 0.9944, 0.6123], ["Ca", 0.3479, 0.8122, 0.643], ["Ca", 0.7299, 0.58, 0.8242], ["Ca", 0.5593, 0.8709, 0.768], ["Si", 0.618, 0.6121, 0.7622], ["Si", 0.0987, 0.2843, 0.7125], ["O", 0.7497, 0.3749, 0.8323], ["O", 0.3249, 0.7903, 0.794], ["Ca", 0.9999, 0.7315, 0.877], ["Ca", 0.3225, 0.0596, 0.8897], ["O", 0.7634, 0.1523, 0.8563], ["Ca", 0.9198, 0.185, 0.8128], ["O", 0.589, 0.841, 0.7195], ["O", 0.5946, 0.5661, 0.7288], ["Si", 0.2317, 0.7615, 0.7654], ["O", 0.1429, 0.6701, 0.6714], ["Ca", 0.3254, 0.3363, 0.643], ["O", 0.8234, 0.6585, 0.6128], ["Ca", 0.9932, 0.3155, 0.9351], ["O", 0.8148, 0.1634, 0.9648], ["Ca", 0.9538, 0.579, 0.7126], ["O", 0.0109, 0.9997, 0.9631], ["O", 0.9102, 0.0819, 0.9179], ["Si", 0.5981, 0.6222, 0.8795], ["Ca", 0.3887, 0.5836, 0.7219], ["O", 0.1319, 0.7269, 0.9408], ["Ca", 0.8577, 0.9994, 0.639], ["O", 0.8412, 0.2045, 0.7708], ["Ca", 0.6379, 0.9628, 0.9338], ["Si", 0.1656, 0.9886, 0.6314], ["O", 0.981, 0.4888, 0.9663], ["Ca", 0.7699, 0.1659, 0.7255], ["O", 0.8371, 0.3141, 0.6575], ["O", 0.9783, 0.1139, 0.7148], ["O", 0.39, 0.8253, 0.9164], ["O", 0.0333, 0.0069, 0.6093], ["Ca", 0.6678, 0.3829, 0.8899], ["Si", 0.8315, 0.3233, 0.6247], ["O", 0.4969, 0.5997, 0.8531], ["O", 0.0223, 0.3847, 0.7099], ["Ca", 0.2821, 0.8647, 0.7028], ["Ca", 0.0344, 0.4141, 0.7604], ["O", 0.6349, 0.7735, 0.8966], ["Ca", 0.6077, 0.3964, 0.7048], ["O", 0.8707, 0.6612, 0.9657], ["O", 0.6504, 0.3181, 0.9674], ["O", 0.1603, 0.3473, 0.6131], ["O", 0.3324, 0.6869, 0.9657], ["Ca", 0.3111, 0.3655, 0.783], ["O", 0.0351, 0.9443, 0.6554], ["O", 0.1648, 0.9688, 0.8542], ["Si", 0.6561, 0.2, 0.8406], ["O", 0.7175, 0.8573, 0.6724], ["Ca", 0.7051, 0.6785, 0.9352], ["O", 0.1596, 0.6707, 0.8618], ["O", 0.2827, 0.9947, 0.6561], ["O", 0.2549, 0.9252, 0.7585], ["O", 0.3038, 0.1424, 0.6134], ["Si", 0.5674, 0.838, 0.6855], ["Ca", 0.5195, 0.1598, 0.6494], ["Si", 0.9614, 0.6041, 0.9456], ["O", 0.033, 0.8289, 0.7193], ["O", 0.5125, 0.5037, 0.9648], ["Ca", 0.0016, 0.844, 0.7684], ["O", 0.6294, 0.4969, 0.7827], ["Ca", 0.798, 0.7883, 0.7116], ["O", 0.4362, 0.6781, 0.6745], ["Si", 0.5101, 0.1787, 0.9533], ["O", 0.8742, 0.5284, 0.9178], ["O", 0.3635, 0.1743, 0.9661], ["Si", 0.0172, 0.017, 0.9273], ["Ca", 0.141, 0.0476, 0.6971], ["O", 0.2076, 0.3521, 0.7397], ["O", 0.5302, 0.492, 0.9037], ["O", 0.8341, 0.1816, 0.6107], ["Ca", 0.3448, 0.6667, 0.8776], ["O", 0.4138, 0.1988, 0.773], ["O", 0.5166, 0.3583, 0.6621], ["Ca", 0.336, 0.3673, 0.9334], ["O", 0.7974, 0.6089, 0.6826], ["O", 0.4695, 0.6158, 0.77], ["Ca", 0.8144, 0.9856, 0.8748], ["O", 0.2158, 0.5377, 0.9193], ["Si", 0.0463, 0.944, 0.8293], ["Ca", 0.6413, 0.6167, 0.6476], ["O", 0.2775, 0.7079, 0.7376], ["O", 0.5361, 0.0615, 0.7488], ["O", 0.7463, 0.6194, 0.8712], ["O", 0.5198, 0.1858, 0.9203], ["O", 0.6697, 0.8282, 0.9645], ["O", 0.1901, 0.3094, 0.683], ["Ca", 0.968, 0.6952, 0.6504], ["O", 0.0604, 0.6495, 0.7716], ["O", 0.4822, 0.5031, 0.6121], ["O", 0.5203, 0.1795, 0.8608]]}, "definitions": "The barrier for holes is the channel's valence edge less the insulator's, and that for electrons is the insulator's conduction edge less the channel's. By our own rule, the glass's valence edge passes over one filled level for every 20 anions, which in oxides usually puts it 0.2 to 0.7 eV under the highest, and with nitrogen can put it further. Its conduction edge passes over up to as many empty levels that are spread over fewer than ten atoms.", "run_times": ["r²SCAN and HSE06 on the channel's crystal (8 atoms): 8 s on 16 vCPUs (Intel Xeon).", "melt, quench and vibrations of the glass with PET-MAD, 6 runs (115 atoms): 1,193 to 2,113 s each on 4 vCPUs (Intel Xeon).", "r²SCAN relaxation of the glass in the DFT code, 6 runs (115 atoms): 186 to 749 s each on 16 vCPUs (AMD EPYC).", "levels of the glass in the DFT code, once with HSE06 and twice with dielectric-dependent PBE0, 6 runs (115 atoms): 310 to 515 s each on 16 vCPUs (AMD EPYC).", "melt and quench of the insulator on the channel with PET-MAD, 10 runs (286 atoms): 1,380 to 2,929 s each on 16 vCPUs (AMD EPYC).", "r²SCAN relaxation of the stack in the DFT code, 10 runs (382 atoms): 188 to 644 s each on 16 vCPUs (AMD EPYC, Intel Xeon)."]}